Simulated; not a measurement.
{"formula": "PdSb", "space_group": "P6_3/mmc", "property": "surface energy and work function", "of": {"face": "(0 0 0 1)", "terminations": ["Pd, with Sb at 1.41 Å beneath it as cut", "Sb, with Pd at 1.41 Å beneath it as cut"]}, "method": {"name": "r²SCAN on a slab", "program": "dft", "known_error": "In our r²SCAN tests, work functions were 0.2 eV too low on average and up to 0.7 (37 faces of 16 crystals), and five elements' mean surface energies within 21% of measurement; compounds' are untested."}, "notes": ["The surface stress is rough: in our test on one face of a metal, it went from 0.8 to 1.9 N/m with the mesh and the thickness.", "The cut breaks 20.5 Pd–Sb (2.76 Å) and 6.8 Pd–Pd (2.82 Å) bonds per nm², for the two new faces together.", "The slab's two sides differ, so its energy and stress are their means, and any pair of numbers is in the order of the terminations.", "The slab is bare and stoichiometric. A learned potential (PET-OMat) chose its cut and starting positions, from which r²SCAN relaxed it, with its middle held. A reconstruction may have been missed, and no other thickness was tried.", "The values leave out spin–orbit coupling."], "structure": {"cell": {"a": 4.11, "c": 5.641}, "sites": [["Pd", "2a", 0, 0, 0], ["Sb", "2c", "1/3", "2/3", 0.25]], "relaxed_in": "r²SCAN", "starting_structure": "a measured one from the Crystallography Open Database", "slab": {"atoms": 12, "thickness_A": 16.9, "surface_cell": {"a": 4.11, "b": 4.11, "gamma": 120.0}}}, "values": {"mean_surface_energy_J_per_m2": 1.02, "work_function_eV": [4.56, 4.74], "mean_tensile_surface_stress_averaged_over_directions_N_per_m": 1.8, "outer_atoms_move_out_from_slab_middle_A": [{"Pd": -0.12}, {"Sb": -0.11}]}, "ground_state": {"method": "r²SCAN", "program": "dft", "energy_above_hull_meV_per_atom": 0, "magnetic_order": "none"}, "notes_on_the_results": {"notes": ["Another cut of this face gives 1.02 J/m²."]}, "run_times": {"this_property": ["The learned potential PET-OMat, first guess at the structure, which DFT may not use (4 atoms): 10 s on 4 vCPUs (AMD EPYC).", "The learned potential PET-OMat, screening and relaxations of candidate slabs, 3 runs (at most 112 atoms): from 22 s (1 face) to 3.1 min (13 faces) on 16 vCPUs, summing to 4.7 min.", "r²SCAN relaxation in a fixed cell, 5 runs (cell with vacuum): from 7 s (12 atoms, 81 k-points, 4 steps) to 2.2 min (40 atoms, 27 k-points, 7 steps) on 16 vCPUs, summing to 3.9 min.", "r²SCAN single point, 6 runs: from 10 s (8 atoms, 1,344 k-points) to 55 s (40 atoms, 70 k-points, cell with vacuum) on 16 vCPUs (AMD EPYC), summing to 3.0 min.", "r²SCAN single point, 4 runs: from 15 s (4 atoms, 2,352 k-points) to 2.8 min (8 atoms, 1,540 k-points) on 4 vCPUs (Intel Xeon), summing to 5.1 min.", "Together these used 3.4 vCPU-hours.", "These runs were for 5 cuts of its faces together."]}}